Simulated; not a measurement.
{"step": "H2O* + Cl* → HCl* + OH*", "face": "Rh(111)", "about": "Part of a network of reactions for the thermal atomic layer deposition of Rh on itself. The slab was cut from the crystal at rev-vdW-DF2's lattice (a = 3.811 Å), and is 6.6 Å thick, with its lowest 50% of atoms held. In rev-vdW-DF2's tests of this slab with Cl, CO and an adatom, a finer k-mesh than the energies' moved an energy of adsorption by up to 0.01 eV (0.6%), a wider cell (where the site was the same) by 0.04 eV (2.1%), and more held layers by 0.06 eV (3.0%), where the percentages are of those energies' mean size. The clean slab has no moment in rev-vdW-DF2, but r²SCAN+rVV10 has a magnetic state that is 3 meV an atom lower, which isn't used.", "method": "Plane-wave PAW DFT in our DFT code. rev-vdW-DF2 made the structures and vibrations, from starts that learned potentials proposed, and r²SCAN+rVV10, optB88-vdW and RPBE are single points on those structures. optB88-vdW is close kin to rev-vdW-DF2, so their agreement shows little, and RPBE has no dispersion, so it binds large fragments too weakly. A star marks what is adsorbed. Each fragment is alone in its cell on a clean face, where a film that grows is crowded and rough. Energies are electronic, with no zero-point energy unless they say so. The slab is Rh64, with its lowest 32 atoms held, in a cell of 1.01 nm² by 22.5 Å, with a dipole correction. Its k-mesh is 2×2 shifted for structures and 3×3 shifted for energies, which are extrapolated from a Gaussian smearing of 0.2 eV. Each energy had a search for lower electronic states. rev-vdW-DF2's also tested for a magnet, and the other methods have spin only where it found one. Wavenumbers are with the slab held still, so by the reduced mass the stretch of a bond to one of its atoms is too low, by up to about half where that atom is much the lighter. Reactants and products are each at their lowest found, and apart, from runs that aren't among those timed here. Atoms count as bonded within 1.22 times the sum of their covalent radii plus 0.1 Å, and hollows of different stacking aren't told apart.", "search": "The learned potential PET-MAD began 36 scans and 80 guesses with the bonds half made, and refined the lowest, which it also tried at 24 other places. Another learned potential climbed from 32 copies of the lowest tops. DFT tried 2 of the lowest paths, and a lower one may exist. Moves between sites and conformers are taken to be faster than the step. One calculator jumped between all these structures, which is the likely cause of any warning on its trajectory's energy.", "known_errors": ["Against 15 barriers of small molecules on Ru, Rh, Ir and NiAl, derived from measurements (three are those of functionals that match molecular beams, one of them RPBE), the mean absolute error was 0.41 eV (46% of the mean size) in rev-vdW-DF2, 0.50 (55%) in r²SCAN+rVV10, 0.35 (39%) in optB88-vdW and 0.16 (18%) in RPBE. On average rev-vdW-DF2 put the 7 from the gas 0.56 eV (77%) too low, the 5 splittings on the surface 0.29 eV (31%) too low and the 3 recombinations 0.28 eV (22%) too high. In rev-vdW-DF2, 29 differences between them of over 0.2 eV (0.87 on average) were 58% off, and 86% had the right sign. So rev-vdW-DF2 missed our pass mark (0.2 eV and 25%, with differences under 50% off and 85% right in sign). RPBE met it. Trends between faces are barely tested. No measured case had a halogen, a precursor or a large ligand, or was on Mo or a silicide.", "A random 162 steps were searched again on PET-MAD alone, about three times as hard and from another seed. In rev-vdW-DF2 its top was over 0.1 eV lower (about 14% of a typical barrier) in 24, and that much higher in 11. Only 10 of the lower ones were converged saddles that lead to the products, and those were at most 0.5 eV lower.", "As a test of the program alone, VASP made r²SCAN+rVV10 single points on the same structures for 1099 steps of smaller fragments without spin. Its barriers differed from our DFT code's by a mean 0.004 eV (0.6% of their mean size), and by at most 0.03."], "outcome": "On the lowest proposed path DFT couldn't converge this step's saddle, so the barrier is only an estimate, which may be too high or too low. The top is no stationary point: DFT relaxed it with its reacting coordinates held where PET-MAD's path was highest, and with springs on any other bond within the adsorbate that was about to part. Its distances from the slab were held too, as a first relaxation slid away from that point or was otherwise unsound. ", "reaction_energy_eV": {"rev-vdW-DF2": 1.49, "r²SCAN+rVV10": 1.56, "optB88-vdW": 1.44, "RPBE": 1.52, "range": "0.12 eV, 8% of their mean size (0.12 eV without RPBE)", "signs": "agree"}, "in_rev-vdW-DF2": {"apart": {"H2O*": "O to 1 Rh", "Cl*": "Cl to 3 Rh", "HCl*": "Cl to 1 Rh", "OH*": "O to 3 Rh"}, "at_the_top": {"bonds_to_the_slab_Å": {"O1–Rh(s)": [2.11, 2.11]}, "own_bonds_Å": {"O1–H2": 0.98, "H3–Cl4": 1.32}, "bader_charge_e": -0.42, "bader_charges_e": {"O1": -1.0, "H2": 0.54, "H3": 0.32, "Cl4": -0.29}, "work_function_eV": {"clean": 5.43, "with_it": 5.12}, "d_band_centre_of_the_bonded_atoms_when_clean_eV": -1.77, "largest_move_of_a_slab_atom_Å": 0.08, "wavenumbers_cm-1": "31i 31 47 137 235 366 405 454 643 695 2577 3543", "structure_Å": "O1 0.00 0.00 1.70; H2 -0.73 -0.45 2.18; H3 0.62 1.86 2.83; Cl4 0.70 3.16 3.00; Rh(s) 0.55 -1.24 0.08; Rh(s) -0.81 1.06 0.06"}}, "notes": ["In optB88-vdW, RPBE the top lies below the reactants or the products, so the barrier is only the rise to the higher of those."], "run_times": ["a search for a fragment's poses with the learned potential PET-MAD (67 atoms): 63 s on 16 vCPUs (AMD EPYC).", "a search for a step's saddles with the learned potential PET-MAD (68 atoms): 2,214 s on 16 vCPUs (AMD EPYC).", "rev-vdW-DF2 search for a saddle and its ends in our DFT code, with the learned potential PET-MAD choosing the steps, 3 runs (68 atoms): 617 to 4,678 s each on 16 vCPUs (AMD EPYC).", "rev-vdW-DF2 relaxation of a slab in our DFT code (64 atoms): 27 s on 16 vCPUs (AMD EPYC).", "rev-vdW-DF2 single point on a slab in our DFT code, with a search for lower electronic states, 3 runs (64 to 68 atoms): 21 to 373 s each on 16 vCPUs (AMD EPYC).", "r²SCAN+rVV10 single point on a slab in our DFT code, with a search for lower electronic states, 2 runs (64 to 68 atoms): 103 to 216 s each on 16 vCPUs (AMD EPYC).", "optB88-vdW single point on a slab in our DFT code, with a search for lower electronic states, 2 runs (64 to 68 atoms): 43 to 83 s each on 16 vCPUs (AMD EPYC).", "RPBE single point on a slab in our DFT code, with a search for lower electronic states, 2 runs (64 to 68 atoms): 26 to 78 s each on 16 vCPUs (AMD EPYC).", "searches for saddles and their ends with a learned potential, and not DFT (68 atoms): 62 s on one shared H100.", "rev-vdW-DF2 relaxation of a held top in our DFT code, with the learned potential PET-MAD choosing the steps (68 atoms): 134 s on 16 vCPUs (AMD EPYC).", "rev-vdW-DF2 force constants of an adsorbate by finite differences in our DFT code (68 atoms): 417 s on 16 vCPUs (AMD EPYC)."]}